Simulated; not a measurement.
{"formula": "Ga2SnO4", "space_group": "Ama2", "property": "Bader charges", "method": {"name": "r²SCAN, with Bader's analysis of the density", "program": "our DFT code", "known_error": "In our tests on over 100 crystals, our DFT code's and VASP's mean charges of an element differed by 0.01 e in the median, and by about 0.3 e at most, in perchlorates, where our DFT code's match a calculation with all the electrons."}, "notes": ["A Bader charge is not an oxidation state: in a salt it's usually smaller, and in an alloy it also counts how the atoms share the space.", "Our own script averages the atoms' charges, and gives any maximum of the density on a bond between two like atoms of a non-metal or metalloid to those atoms.", "The values leave out spin–orbit coupling.", "The remaining notes are on the crystal's structure and ground state.", "The gap in r²SCAN is typically 20 to 30% too narrow, by our tests."], "values": {"mean_charges_e": {"Ga": 1.94, "Sn": 1.45, "O": -1.33}, "mean_basin_volumes_Å3": {"Ga": 9.1, "Sn": 24.0, "O": 15.6}}, "structure": {"cell": {"a": 8.456, "b": 9.568, "c": 5.162}, "sites": [["Ga", "8c", 0.0514, 0.1704, 0], ["Sn", "4b", 0.25, 0.0469, 0.4752], ["O", "4a", 0, 0, 0.1324], ["O", "4b", 0.25, 0.1855, 0.158], ["O", "8c", 0.07, 0.1895, 0.647]], "relaxed_in": "r²SCAN", "starting_structure": "a calculated one, made by putting other elements into a structure from the Materials Project or the Crystallography Open Database and relaxing it with the learned potential PET-OMat"}, "ground_state": {"method": "r²SCAN", "program": "our DFT code", "energy_above_hull_meV_per_atom": 69, "magnetic_order": "none"}, "run_times": {"this_property": ["Our DFT code, r²SCAN single point with Bader charges (14 atoms, 180 k-points): 49 s on 4 vCPUs (Intel Xeon)."]}}